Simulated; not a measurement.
{"formula": "Cr4Se3S3", "space_group": "R3", "property": "altermagnetism and spin splitting", "method": {"name": "r²SCAN", "program": "dft", "known_error": "Its classing of a given order agreed with a second analysis for all 137 antiferromagnets in our tests, so it is as sure as the calculated order and structure."}, "notes": ["The remaining notes are on the crystal's structure and ground state.", "r²SCAN can choose the wrong magnetic order, or give one to a crystal that really has none."], "caution": "The crystal's structure or ground state is in some doubt; see the notes after the results.", "structure": {"cell": {"a": 6.117, "c": 17.286}, "sites": [["Cr", "3a", 0, 0, -0.0104], ["Cr", "3a", 0, 0, 0.1542], ["Cr", "3a", 0, 0, 0.3385], ["Cr", "3a", 0, 0, 0.6667], ["Se", "9b", 0.0042, 0.6576, 0.9127], ["S", "9b", 0.0166, 0.345, 0.7394]], "relaxed_in": "r²SCAN", "starting_structure": "a calculated one from the Materials Project"}, "values": {"is_altermagnet": false, "largest_spin_moment_within_a_sphere_μB": 2.76}, "ground_state": {"method": "r²SCAN", "program": "dft", "energy_above_hull_meV_per_atom": 11, "magnetic_order": "antiferromagnetic"}, "notes_on_the_results": {"notes": ["In the calculated order, spins are opposed in all of the Cr1–Cr2 pairs at 2.84 Å and in none of the Cr2–Cr3 pairs at 3.19 Å. An element's sites are numbered as they come in the structure. The real crystal's pattern can be another.", "It isn't an altermagnet, since a translation takes one spin's atoms to the other's, which makes the two spins' bands the same at every k-point. None of the orders that were searched is one.", "The remaining notes are on the crystal's structure and ground state.", "Against the structure on which the magnetic orders were first compared, the lowest one's relaxation shifts atoms by up to 0.06 Å.", "Without a U, the gap in r²SCAN of a compound with moments on an open d shell can be several times too narrow."]}}